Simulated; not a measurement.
{"formula": "CrGe", "space_group": "Amm2", "property": "altermagnetism and spin splitting", "method": {"name": "r²SCAN", "program": "dft", "known_error": "Its classing of a given order agreed with a second analysis for all 137 antiferromagnets in our tests, so it is as sure as the calculated order and structure."}, "notes": ["The remaining notes are on the crystal's structure and ground state.", "r²SCAN puts the magnetic metals Cr, Fe and Co too low in energy beside many of their compounds, so one that has been made can seem unstable, most of all where that element is among its competing phases.", "r²SCAN can give a metal moments that are too large, or that the real one lacks, and can choose the wrong order."], "caution": "The crystal's structure or ground state is in some doubt; see the notes after the results.", "values": {"is_altermagnet": false, "largest_spin_moment_within_a_sphere_μB": 2.46}, "structure": {"cell": {"a": 4.158, "b": 9.142, "c": 5.114}, "sites": [["Cr", "2a", 0, 0, 0], ["Cr", "4d", 0, 0.2426, 0.217], ["Ge", "2a", 0, 0, 0.5029], ["Ge", "4e", 0.5, 0.1634, 0.9613]], "relaxed_in": "r²SCAN", "starting_structure": "a calculated one from the Alexandria database"}, "ground_state": {"method": "r²SCAN", "program": "dft", "energy_above_hull_meV_per_atom": 57, "magnetic_order": "antiferromagnetic", "kind_of_order_is_decided_in_this_method": false}, "notes_on_the_results": {"notes": ["In the calculated order, spins are opposed in all of the Cr1–Cr2 pairs at 2.48 Å and in all of the Cr2–Cr2 pairs at 2.56 Å. An element's sites are numbered as they come in the structure. The real crystal's pattern can be another.", "It isn't an altermagnet, since a translation takes one spin's atoms to the other's, which makes the two spins' bands the same at every k-point. None of the orders that were searched is one.", "The remaining notes are on the crystal's structure and ground state.", "The crystal's relaxation began in space group P6/mmm with 6 atoms in the primitive cell, and didn't keep that symmetry.", "The magnetic order is undecided, since the lowest states are too close to rank with confidence.", "A non-collinear magnetic order, of which none was calculated, is likely to be lower."]}}